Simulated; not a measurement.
{"formula": "Ca2CuZn", "space_group": "P4/mmm", "property": "plasma frequency and Fermi velocity", "method": {"name": "r²SCAN", "program": "The DFT code and BoltzTraP2 26.3.1", "known_error": "In our tests on 28 metals, its plasma frequencies missed the measured ones by 13% in the median and were mostly too high, most of all in the magnets Fe and FeSn, at 1.7 and 2.6 times the measured."}, "notes": ["BoltzTraP2 interpolated the bands from 500 irreducible k-points. The sums over the Fermi surface are at 300 K, without spin–orbit coupling. The plasma frequency is Drude's, unscreened. All electrons are taken to have one mean free path λ, which isn't calculated. Correlations that make electrons heavier are left out."], "caution": "The crystal's structure or ground state is in some doubt; see the notes after the results.", "structure": {"cell": {"a": 3.584, "c": 7.225}, "sites": [["Ca", "2g", 0, 0, 0.2428], ["Cu", "1c", 0.5, 0.5, 0], ["Zn", "1d", 0.5, 0.5, 0.5]], "relaxed_in": "r²SCAN", "starting_structure": "a calculated one from the Alexandria database"}, "values": {"plasma_frequency_eV": 5.95, "rms_fermi_velocity_1e5_m_per_s": 6.48, "resistivity_times_mean_free_path_1e-16_ohm_m2": 10.4, "lowest_plasma_frequency_eV": 5.93, "highest_plasma_frequency_eV": 6.0, "resistivity_times_mean_free_path_along_best_axis_1e-16_ohm_m2": 10.3, "resistivity_times_mean_free_path_along_worst_axis_1e-16_ohm_m2": 10.5}, "ground_state": {"method": "r²SCAN", "program": "dft", "energy_above_hull_meV_per_atom": 81, "magnetic_order": "none"}, "notes_on_the_results": {"notes": ["The plasma frequency is 5.93 eV in the ab plane and 6.00 along c, with a root mean square of 5.95. On their own k-mesh, these sums have 0.75 states per eV and atom at the Fermi level.", "The resistivity times λ is 10.3 × 10⁻¹⁶ Ω m² in the ab plane and 10.5 along c, with a harmonic mean of 10.4.", "The remaining notes are on the crystal's structure and ground state.", "Another structure of this formula, one from OQMD in space group Amm2, lies 76 meV per atom below the crystal."]}, "run_times": {"this_property": ["r²SCAN single point with band energies, 5 runs (4 atoms, 486 k-points): from 11 s (bands at 90 k-points) to 17 s (bands at 500 k-points) on 4 vCPUs (Intel Xeon), summing to 76 s.", "BoltzTraP2, band interpolation and Boltzmann transport, 3 runs (4 atoms, 4 bands): from 11 s (500 irreducible k-points) to 13 s (216 irreducible k-points) on 4 vCPUs (AMD EPYC), summing to 36 s.", "Together these used 7.5 vCPU-minutes."]}}